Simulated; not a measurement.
{"formula": "W2C", "space_group": "Pbcn", "property": "Raman spectrum", "method": {"name": "harmonic modes at Γ, from force constants by perturbation theory in r²SCAN", "program": "The DFT code, with our own scripts for the modes and their symmetries", "known_error": "In our tests on 8 metals, half of 23 measured Raman lines were met within 2.1%, but three were 13 to 15% off."}, "notes": ["Only a few kinds of bond are examined in naming a mode's motion, so it may also stretch others.", "The lines' areas aren't calculated.", "The k-points can move a metal's low modes far: in our tests a denser mesh raised one by half in one metal, and made a large imaginary one real in another.", "The values leave out spin–orbit coupling."], "caution": "Some of these results are doubtful; see the notes after them.", "structure": {"cell": {"a": 4.716, "b": 6.079, "c": 5.207}, "sites": [["W", "8d", 0.244, 0.1232, 0.0811], ["C", "4c", 0, 0.3788, 0.25]], "relaxed_in": "r²SCAN", "starting_structure": "a calculated one from the Materials Project"}, "values": {"lines_allowed_by_symmetry": 18, "strongest_line_cm-1": null, "strongest_line_percent_of_area": null, "strongest_line_efficiency_1e-9_per_cm_per_sr": null, "total_efficiency_1e-9_per_cm_per_sr": null, "lines": [{"frequency_cm-1": 100, "symmetry": "B1g", "kinetic_energy_and_motion": "W 99%"}, {"frequency_cm-1": 102, "symmetry": "Ag", "kinetic_energy_and_motion": "W 100%"}, {"frequency_cm-1": 116, "symmetry": "B3g", "kinetic_energy_and_motion": "W 100%"}, {"frequency_cm-1": 127, "symmetry": "B3g", "kinetic_energy_and_motion": "W 97%"}, {"frequency_cm-1": 137, "symmetry": "B2g", "kinetic_energy_and_motion": "W 100%"}, {"frequency_cm-1": 137, "symmetry": "Ag", "kinetic_energy_and_motion": "W 100%"}, {"frequency_cm-1": 143, "symmetry": "B1g", "kinetic_energy_and_motion": "W 98%"}, {"frequency_cm-1": 145, "symmetry": "B2g", "kinetic_energy_and_motion": "W 100%"}, {"frequency_cm-1": 154, "symmetry": "B3g", "kinetic_energy_and_motion": "W 100%"}, {"frequency_cm-1": 167, "symmetry": "B1g", "kinetic_energy_and_motion": "W 97%"}, {"frequency_cm-1": 185, "symmetry": "Ag", "kinetic_energy_and_motion": "W 97%"}, {"frequency_cm-1": 240, "symmetry": "B2g", "kinetic_energy_and_motion": "W 100%"}, {"frequency_cm-1": 626, "symmetry": "B1g", "kinetic_energy_and_motion": "C 97%; stretches W–C"}, {"frequency_cm-1": 629, "symmetry": "B3g", "kinetic_energy_and_motion": "C 97%; stretches W–C"}, {"frequency_cm-1": 682, "symmetry": "Ag", "kinetic_energy_and_motion": "C 96%; stretches W–C"}, {"frequency_cm-1": 691, "symmetry": "B1g", "kinetic_energy_and_motion": "C 97%; stretches W–C"}, {"frequency_cm-1": 719, "symmetry": "B2g", "kinetic_energy_and_motion": "C 99%; stretches W–C"}, {"frequency_cm-1": 732, "symmetry": "B3g", "kinetic_energy_and_motion": "C 99%; stretches W–C"}], "optical_modes_by_where_symmetry_allows_them": {"Raman": "4Ag + 5B1g + 4B2g + 5B3g", "infrared": "4B1u + 3B2u + 4B3u", "neither Raman nor infrared": "4Au"}}, "ground_state": {"method": "r²SCAN", "program": "dft", "energy_above_hull_meV_per_atom": 110, "magnetic_order": "none"}, "notes_on_the_results": {"notes": ["In r²SCAN the crystal has no gap, so any laser would be in resonance.", "A separate calculation of its harmonic spectrum, by frozen waves, found no imaginary mode at its own wavevectors."]}, "run_times": {"this_property": ["r²SCAN DFPT Γ-point phonons with their ground state (12 atoms, 588 k-points): 9.4 min on 16 vCPUs (AMD EPYC)."]}}